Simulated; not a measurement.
{"formula": "Rb2PaTe3O12", "space_group": "R-3m", "property": "plasma frequency and Fermi velocity", "method": {"name": "r²SCAN", "program": "The DFT code and BoltzTraP2 26.3.1", "known_error": "In our tests on 28 metals, its plasma frequencies missed the measured ones by 13% in the median and were mostly too high, most of all in the magnets Fe and FeSn, at 1.7 and 2.6 times the measured."}, "notes": ["BoltzTraP2 interpolated the bands from 198 irreducible k-points. The sums over the Fermi surface are at 300 K, without spin–orbit coupling. The plasma frequency is Drude's, unscreened. All electrons are taken to have one mean free path λ, which isn't calculated. Correlations that make electrons heavier are left out.", "In reality an actinide's 5f bands are much changed by spin–orbit coupling and by correlation, which are left out, so these figures are only a rough guide wherever those bands reach the Fermi level.", "The remaining notes are on the crystal's structure and ground state.", "Few compounds of Pa have been made, so a missing competing phase is likelier than usual."], "caution": "The crystal's structure or ground state is in some doubt; see the notes after the results.", "values": {"plasma_frequency_eV": 2.01, "rms_fermi_velocity_1e5_m_per_s": 5.52, "resistivity_times_mean_free_path_1e-16_ohm_m2": 66.9, "lowest_plasma_frequency_eV": 0.33, "highest_plasma_frequency_eV": 2.45, "resistivity_times_mean_free_path_along_best_axis_1e-16_ohm_m2": 45.0, "resistivity_times_mean_free_path_along_worst_axis_1e-16_ohm_m2": null}, "structure": {"cell": {"a": 7.357, "c": 19.043}, "sites": [["Rb", "6c", 0, 0, 0.3873], ["Pa", "3a", 0, 0, 0], ["Te", "9d", 0.5, 0, 0.5], ["O", "18h", 0.1306, 0.8694, 0.183], ["O", "18h", 0.1376, 0.8624, 0.9332]], "relaxed_in": "r²SCAN", "starting_structure": "a calculated one from the Alexandria database"}, "ground_state": {"method": "r²SCAN", "program": "dft", "energy_above_hull_meV_per_atom": 0, "magnetic_order": "none"}, "notes_on_the_results": {"notes": ["The plasma frequency is 2.45 eV in the ab plane and 0.33 along c, with a root mean square of 2.01. On their own k-mesh, these sums have 0.084 states per eV and atom at the Fermi level.", "The resistivity times λ is 45.0 × 10⁻¹⁶ Ω m² in the ab plane and 2500 along c, with a harmonic mean of 66.9. A product of over 999 isn't given as a value, since it is only rough, and the k-mesh's noise can make it far too low.", "The remaining notes are on the crystal's structure and ground state.", "The ground state's Fermi level lies about 0.7 eV above a gap of about 1.8 eV, with 1 electron between them for every 18 atoms.", "By the formula's charges, its Te has a partly filled s shell, so in the real crystal those ions may split into two valences and open a gap. In our tests BaBiO₃, SrBiO₃ and BiO₂ were metals with one Bi site, but had gaps in lower forms with two."]}, "run_times": {"this_property": ["r²SCAN single point with band energies, 5 runs (18 atoms, 162 k-points): from 9 s (bands at 40 k-points) to 37 s (bands at 320 k-points) on 16 vCPUs, summing to 2.1 min.", "BoltzTraP2, band interpolation and Boltzmann transport, 3 runs (18 atoms, 1 band): from 3 s (40 irreducible k-points) to 3 s (198 irreducible k-points) on 4 vCPUs (AMD EPYC), summing to 9 s.", "Together these used 34 vCPU-minutes."]}}